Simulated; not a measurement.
{"formula": "Zr6PtIn", "space_group": "Pm-3", "property": "magnetic ground state among collinear orders", "method": {"name": "r²SCAN", "program": "dft", "known_error": "On metals with no moment on V to Ni or in an f shell in our tests, it told rightly whether a magnet has a net moment or is an antiferromagnet in 4 of 7, gave moments to 7 of 18 that have no magnetic order, and made weak magnets' moments several times too large. Its competing phases and elements may have used any of our builds. Put on one zero, their energies agreed within 0.13 meV per atom in nine of ten, but about one magnetic run in fifty ended in another state."}, "notes": ["The values with spin–orbit coupling rest on a further run, with no atom moved and the spins started along c. All the others leave it out.", "The polarisation is averaged over about 0.1 eV.", "This is the lowest state found from seven collinear starts."], "caution": "Some of these results are doubtful; see the notes after them.", "values": {"magnetic_order": "ferromagnetic", "kind_of_order_is_decided_in_this_method": false, "net_moment_μB_per_formula_unit": 0.33, "magnetisation_T": 0.022, "spin_polarisation_at_fermi_level_percent": 0, "with_spin_orbit": {"net_spin_moment_μB_per_formula_unit": 0.92}, "without_it_on_the_same_k_points": {"net_spin_moment_μB_per_formula_unit": 0.99}}, "structure": {"cell": {"a": 5.533}, "sites": [["Zr", "6f", 0.2422, 0, 0.5], ["Pt", "1a", 0, 0, 0], ["In", "1b", 0.5, 0.5, 0.5]], "relaxed_in": "r²SCAN", "starting_structure": "a calculated one from the Alexandria database"}, "ground_state": {"method": "r²SCAN", "program": "dft", "energy_above_hull_meV_per_atom": 32}, "notes_on_the_results": {"notes": ["Its moments are too faint for the states to be ranked, so the kind of order isn't decided.", "The moment lies between the atoms. DFT often gives a metal weak moments that the real one lacks, so this one's may not be real.", "Its states at the Fermi level have no value with spin–orbit coupling, since the ground state and the further runs with it and without it don't all have the same net moment, which may or may not be the coupling's doing."]}}